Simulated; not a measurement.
{"formula": "NbVMn4", "space_group": "F-43m", "property": "plasma frequency and Fermi velocity", "method": {"name": "r²SCAN", "program": "The DFT code and BoltzTraP2 26.3.1", "known_error": "In our tests on 28 metals, its plasma frequencies missed the measured ones by 13% in the median and were mostly too high, most of all in the magnets Fe and FeSn, at 1.7 and 2.6 times the measured."}, "notes": ["BoltzTraP2 interpolated the bands from 770 irreducible k-points. The sums over the Fermi surface are at 300 K, without spin–orbit coupling, averaged over magnetic domains. The plasma frequency is Drude's, unscreened. All electrons are taken to have one mean free path λ, which isn't calculated. Correlations that make electrons heavier are left out.", "These are the figures of the magnetic order that is given, and can change much with that order.", "The remaining notes are on the crystal's structure and ground state.", "r²SCAN can give a metal moments that are too large, or that the real one lacks, and can choose the wrong order."], "caution": "The crystal's structure or ground state is in some doubt; see the notes after the results.", "structure": {"cell": {"a": 6.918}, "sites": [["Nb", "4a", 0, 0, 0], ["V", "4c", 0.25, 0.25, 0.25], ["Mn", "16e", 0.6239, 0.6239, 0.6239]], "relaxed_in": "r²SCAN", "starting_structure": "a calculated one from the Alexandria database"}, "values": {"plasma_frequency_eV": 1.7, "rms_fermi_velocity_1e5_m_per_s": 1.52, "resistivity_times_mean_free_path_1e-16_ohm_m2": 28.2}, "ground_state": {"method": "r²SCAN", "program": "dft", "energy_above_hull_meV_per_atom": 148, "magnetic_order": "antiferromagnetic"}, "notes_on_the_results": {"notes": ["On their own k-mesh, these sums have 0.65 states per eV and atom at the Fermi level.", "The remaining notes are on the crystal's structure and ground state.", "In its magnetic order, a distortion shifts atoms by up to 0.04 Å, which is averaged out in the structure that is given."]}, "run_times": {"this_property": ["r²SCAN single point with band energies, 8 runs (12 atoms, 500 k-points, spin-polarised): from 26 s (bands at 60 k-points) to 2.3 min (bands at 320 k-points) on 16 vCPUs, summing to 10 min.", "BoltzTraP2, band interpolation and Boltzmann transport, 4 runs (12 atoms): from 5 s (16 bands, 60 irreducible k-points) to 10 s (18 bands, 770 irreducible k-points) on 4 vCPUs (AMD EPYC), summing to 27 s.", "Together these used 2.7 vCPU-hours."]}}